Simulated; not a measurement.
{"formula": "AgIn6Ga2", "space_group": "C2/m", "property": "optical response and colour of a metal", "method": {"name": "r²SCAN", "program": "dft", "known_error": "In our tests on 21 metals, its reflectance near 633 nm missed the measured one by 4 percentage points in the median, but by 19 to 28 in copper, TiN and AuAl₂, and in an earlier test by 38 in VN."}, "notes": ["The spectrum is that of independent particles, without local fields or spin–orbit coupling. The free electrons' damping isn't calculated, but taken as 0.1 eV. The transitions between bands are smeared by 0.1 eV, and their lifetimes, which would smooth peaks and dips, are left out.", "A reflectance is a flat surface's at normal incidence, and the colour is that of its mirror reflection in daylight. They and ε are means over polarisations. The film is free-standing and has that mean ε, and the sunlight is AM1.5G. The sphere is far smaller than the wavelength, and a value for a range is a mean over photon energy.", "The lowest plasmon is taken as the first energy at which ε₁ rises through zero with an ε₂ under 2, or under 5 if that zero is sharp. The strongest peak of energy loss can lie far higher. Over 8 eV ε₁ often grazes zero, so the plasmon can be many eV wide, and another zero could have counted. Its energy hasn't been tested against measurement."], "structure": {"cell": {"a": 10.167, "b": 6.542, "c": 6.574, "beta": 99.19}, "sites": [["Ag", "2a", 0, 0, 0], ["In", "4i", 0.3257, 0, 0.1244], ["In", "8j", 0.1004, 0.2625, 0.3406], ["Ga", "4i", 0.1607, 0, 0.7088]], "relaxed_in": "r²SCAN", "starting_structure": "a calculated one from the Alexandria database"}, "values": {"unscreened_plasma_energy_of_free_electrons_eV": 7.12, "least_unscreened_plasma_energy_over_polarisations_eV": 5.67, "polarisation_of_plasmon_and_onset": "in the direction in which the crystal conducts best", "lowest_plasmon_eV": 11.27, "interband_onset_eV": null, "reflectance_percent": {"450 nm": 85, "550 nm": 86, "633 nm": 86, "650 nm": 86}, "permittivity_at_633_nm": {"ε1": -36, "ε2": 21}, "interband_ε2": {"0.5 eV": 185, "0.75 eV": 131, "1 eV": 82, "1.25 eV": 56, "1.5 eV": 38, "2 eV": 19, "3 eV": 7.0, "5 eV": 1.5}, "plasmonic_quality_−ε1/ε2_at_633_nm": 1.8, "colour_CIELAB": {"L*": 94, "a*": 0, "b*": 1, "C*": 1}, "sunlight_absorbed_by_an_opaque_piece_percent": 14, "daylight_through_a_10_nm_film_percent": 14, "width_of_hyperbolic_range_eV": 0.0, "absorption_of_a_small_sphere_in_water_um2_per_um3": {"400 to 700 nm": 5.2, "700 to 1350 nm": 1.3}, "mean_interband_ε2_from_800_to_2500_nm": 92}, "ground_state": {"method": "r²SCAN", "program": "dft", "energy_above_hull_meV_per_atom": 75, "magnetic_order": "none"}, "notes_on_the_results": {"notes": ["The free electrons' plasma energy is 7.12 eV (8.6 nearly perpendicular to the bc plane, 6.8 along b and 5.7 at 8° from c). The plasmon is given for light polarised in the direction in which the crystal conducts best. With the transitions between bands, the lowest plasmon lies at 11.27 eV, where that polarisation's ε₁ rises through zero and ε₂, with the free electrons' part, is 0.26.", "For light polarised in the direction in which the crystal conducts best, the ε₂ of the transitions between bands is already over 1 at 0.3 eV, the lowest energy that is looked at, so no onset is given. A clear window, in which it stays under 1 just above the plasmon, is looked for only where the plasmon lies under 5 eV.", "At 633 nm, by axis, ε is −42 + 12i nearly perpendicular to the bc plane, −39 + 20i along b and −28 + 29i at 6° from c. Depending on the polarisation, the reflectance runs from 79 to 92%, a contrast of 13 points.", "The absorption of a small sphere of it in water has no strong, clear peak between 0.5 and 5 eV, but rises to 119 μm² per μm³ by 5 eV. The sphere's plasmon needs ε₁ near −3.5 and a small ε₂."]}, "run_times": {"this_property": ["r²SCAN single point with independent-particle optics (9 atoms, 294 k-points, 125 bands, k·p interpolation between the k-points): 4.3 min on 4 vCPUs (AMD EPYC)."]}}